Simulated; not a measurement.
{"formula": "Fe2Ni5Cu", "space_group": "I4/mmm", "property": "magnetic ground state among collinear orders", "method": {"name": "r²SCAN", "program": "dft", "known_error": "On metals of V to Ni other than oxides and halides in our tests, it told rightly whether a magnet has a net moment or is an antiferromagnet in 82 of 96, made strong magnets' net moments 14% too large on average, and gave moments to 13 of 22 that have no magnetic order. Its competing phases and elements may have used any of our builds. Put on one zero, their energies agreed within 0.13 meV per atom in nine of ten, but about one magnetic run in fifty ended in another state."}, "notes": ["The moments are spins alone, and a site's is that within a sphere whose radius is about 0.4 of its atom's shortest bond.", "A label such as Ni1 counts that element's sites, in the structure's order.", "Moments that are too large can reverse the polarisation's sign, as they do in iron.", "r²SCAN puts the magnetic metals Cr, Fe and Co too low in energy beside many of their compounds, so one that has been made can seem unstable, most of all where that element is among its competing phases.", "In our tests r²SCAN made most magnetic metals' net moments too large, a few by over half. A weak moment can be several times too large, and even a large one may not be real."], "caution": "Some of these results are doubtful; see the notes after them.", "structure": {"cell": {"a": 5.037, "c": 6.921}, "sites": [["Fe", "4c", 0, 0.5, 0], ["Ni", "2a", 0, 0, 0], ["Ni", "8f", 0.25, 0.25, 0.25], ["Cu", "2b", 0, 0, 0.5]], "relaxed_in": "r²SCAN", "starting_structure": "a calculated one from the Alexandria database"}, "values": {"magnetic_order": "ferromagnetic", "kind_of_order_is_decided_in_this_method": true, "net_moment_μB_per_formula_unit": 9.69, "magnetisation_T": 1.29, "site_moments_μB": {"Fe": 3.19, "Ni1": 0.81, "Ni2": 0.75, "Cu": 0.06}, "spin_polarisation_at_fermi_level_percent": -41, "list_of_orders": [{"order": "parallel spins", "energy_meV_per_magnetic_atom": 0}, {"order": "spins opposed in half of the Fe–Fe pairs at 3.47 Å and none at 3.56 Å", "energy_meV_per_magnetic_atom": 44}, {"order": "spins opposed in all of the Fe–Fe pairs at 3.47 Å and none at 3.56 Å", "energy_meV_per_magnetic_atom": 76}, {"order": "spins opposed in none of the Fe–Fe pairs at 3.47 Å and half at 3.56 Å", "energy_meV_per_magnetic_atom": 76}]}, "ground_state": {"method": "r²SCAN", "program": "dft", "energy_above_hull_meV_per_atom": 35}, "notes_on_the_results": {"notes": ["By their coarse meshes of k-points, the list's energies can be several meV off.", "The polarisation is averaged over about 0.1 eV, and is negative since it favours the minority spin.", "This is the lowest state found from nine collinear starts. The list's distances and energies, per Fe or Ni atom, are from rougher runs with fewer k-points, on the structure relaxed from parallel spins. With the two compared states relaxed and with the full k-points, the best other state of short period (spins opposed in all of the pairs at 3.47 Å and none at 3.56 Å) lies 77 meV per Fe or Ni atom higher. An order that turns over less often, as with two layers up and two down, or unevenly, as with one spin in four, lies closer to parallel spins, at +44 meV per Fe or Ni atom in the rougher runs, but isn't counted as the best other state. The list leaves out further states, from +84 up."]}}